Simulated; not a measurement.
{"series": "Ru(CH2CHCHCH2)* → Ru(CH2CHCHCH)* + H* on Ru(0001)", "what_changes": "the layer that covers the face", "about": "These values are gathered from the members' own records, and the series may have further members that aren't given here. A pair of members is compared in the methods that have both. The methods disagree on it if two put it in opposite orders, each by more than any stated margin, and it's otherwise too close to tell if one is within that margin. Signs are counted likewise. A percentage is null where the mean size is within the margin. Agreement between methods doesn't show that they're right.", "quantities": [{"quantity": "the top above the reactants, in eV", "methods_and_checks": ["Plane-wave PAW DFT. rev-vdW-DF2 made the structures and vibrations, from starts that learned potentials proposed, and r²SCAN+rVV10, optB88-vdW and RPBE are single points on those structures. optB88-vdW is close kin to rev-vdW-DF2, so their agreement shows little. RPBE has no dispersion, so it binds large fragments too weakly, to the slab and to each other. A star marks what is adsorbed. Energies are electronic, with no zero-point energy unless they say so. PET-MAD ran with D3 dispersion. A covered cell keeps its whole layer, and no barrier to getting through that is counted. Against 15 barriers of small molecules on Ru, Rh, Ir and NiAl, derived from measurements (three are those of functionals that match molecular beams, one of them RPBE), the mean absolute error was 0.41 eV (46% of the mean size) in rev-vdW-DF2, 0.50 (55%) in r²SCAN+rVV10, 0.35 (39%) in optB88-vdW and 0.16 (18%) in RPBE. On average rev-vdW-DF2 put the 7 from the gas 0.56 eV (77%) too low, the 5 splittings on the surface 0.29 eV (31%) too low and the 3 recombinations 0.28 eV (22%) too high. In rev-vdW-DF2, 29 differences between them of over 0.2 eV (0.87 on average) were 58% off, and 86% had the right sign. So rev-vdW-DF2 missed our pass mark (0.2 eV and 25%, with differences under 50% off and 85% right in sign). RPBE met it. Trends between faces are barely tested. No measured case had a halogen, a precursor or a large ligand, or was on Mo or a silicide. That check is of clean faces. Among spectators only two values were checked, water's binding among O on Ru and CO's barrier to burning among O on Rh (with 0.44 of a layer, against the measured 0.5), and the mean absolute error was 0.18 eV (20% of the mean size) in rev-vdW-DF2, 0.33 (37%) in r²SCAN+rVV10, 0.18 (21%) in optB88-vdW and 0.27 (30%) in RPBE. These are too few for a pass."], "members": [{"member": "none", "rev-vdW-DF2": 0.35, "r²SCAN+rVV10": 0.37, "optB88-vdW": 0.4, "RPBE": 0.51}, {"member": "O*, 12 in the cell, or 11.8 a nm²", "note": "Its own record lists doubts.", "rev-vdW-DF2": 1.3, "r²SCAN+rVV10": 1.31, "optB88-vdW": 1.47, "RPBE": 1.48}], "agreement": {"margin": 0.05, "all methods but RPBE": {"on_each_member's_sign": {"agree": 2, "disagree": 0}, "on_each_pair's_order": {"agree": 1, "disagree": 0}}, "all methods": {"on_each_member's_sign": {"agree": 2, "disagree": 0}, "on_each_pair's_order": {"agree": 1, "disagree": 0}}, "r²SCAN+rVV10 against rev-vdW-DF2": {"on_each_member's_sign": {"agree": 2, "disagree": 0}, "on_each_pair's_order": {"agree": 1, "disagree": 0}, "mean_difference": 0.015, "mean_absolute_difference_as_percent_of_the_mean_size": 1.8, "mean_absolute_difference_in_changes_between_members_as_percent_of_their_mean_size": 1.1}, "optB88-vdW against rev-vdW-DF2": {"on_each_member's_sign": {"agree": 2, "disagree": 0}, "on_each_pair's_order": {"agree": 1, "disagree": 0}, "mean_difference": 0.11, "mean_absolute_difference_as_percent_of_the_mean_size": 13.3, "mean_absolute_difference_in_changes_between_members_as_percent_of_their_mean_size": 12.6}, "RPBE against rev-vdW-DF2": {"on_each_member's_sign": {"agree": 2, "disagree": 0}, "on_each_pair's_order": {"agree": 1, "disagree": 0}, "mean_difference": 0.17, "mean_absolute_difference_as_percent_of_the_mean_size": 20.6, "mean_absolute_difference_in_changes_between_members_as_percent_of_their_mean_size": 2.1}}}]}